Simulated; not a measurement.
{"material": "Pm-3m Ti₃AlC(100) on P2₁/m HfTe₃(001)", "family": "joints between two conductors", "design": {"substrate": "HfTe3", "film": "Ti3AlC", "fit": 1}, "method": "One abrupt interface between two stoichiometric slabs in vacuum, at 0 K, with the film strained to the substrate. Indices are on the axes of each space group's standard setting. Each crystal was relaxed beforehand in r²SCAN+rVV10 in VASP. The learned potential PET-MAD ranked its faces and endings, and with D3 chose the arrangement, and but for magnetic metals and some other magnets set the film's thinning and inner displacements and each slab's far face, which DFT holds as they are. r²SCAN+rVV10 in our DFT code (PAW, 480 eV, dipole correction) relaxed up to 6 Å on each side of the interface, and the same atoms of each slab alone, for up to three pairs of endings. The values are those of the pair with the highest work of separation less the cost of its two cuts, which is the potential's less what the bare slabs gain in DFT.", "check_against_measurements": {"summary": "The works were compared with published values for 30 pairs. The 6 pairs of solid elements, whose values rest on estimated surface energies, were 0.27 J/m² off (root mean square), but the 24 of a metal on a carbide, nitride or boride, mostly measured as liquid drops and then raised by 28% (the median by which the solid metals' calculated surface energies exceed their liquids' measured surface tensions), were 1.3 J/m² too high on average, and their differences hardly beat predicting none (1.15 against 1.26 J/m²). The work functions of 41 faces, nearly all of elements, were 0.31 eV off, and 0.11 eV too low on average. Works between other compounds, and the distance, are unchecked. About a fifth of the library was added after this comparison: most of its magnets, ordered alloys and semimetals, every crystal of over 24 atoms, and those with Pr, Nd or a noble gas.", "properties": {"work of separation": {"bar": "missed, with an error in a change of 1.18 J/m², against a bar of 0.45 and 1.44 for predicting no change", "least_change_taken_as_resolved": "1.45 J/m²"}, "contact potential": {"bar": "missed, with an error in a change of 0.41 eV, against a bar of 0.30 and 0.82 for predicting no change", "least_change_taken_as_resolved": "0.45 eV"}}}, "warnings": ["Nothing tests how far the two crystals would react in time, or whether this interface could be grown. Other faces, endings or oxygen contents can give very different values."], "substrate": {"formula": "HfTe3", "space_group": "P2_1/m", "lattice_lengths_A": [5.902, 3.93, 10.174], "face": "(001)", "cells_in_the_ending": 1, "outer_planes_before_relaxing": "Te₂, Hf at 1.7 Å, Te at 2.8 Å", "on_the_relaxed_bare_face": "each element's outermost atom lies at a depth of 0.0 Å for Te and 1.7 Å for Hf", "bare_work_function_eV": 4.87}, "film": {"formula": "Ti3AlC", "space_group": "Pm-3m", "lattice_lengths_A": [4.163, 4.163, 4.163], "face": "(100)", "cells_in_the_ending": 1, "outer_planes_before_relaxing": "Ti₂C, TiAl at 2.1 Å", "on_the_relaxed_bare_face": "each element's outermost atom lies at a depth of 0.0 Å for C, 0.3 Å for Ti and 2.2 Å for Al", "note": "The lattice lengths are the unstrained crystal's, and the bare levels the strained film's.", "bare_work_function_eV": 4.42}, "fit": "4 cells of Ti₃AlC(100) on 3 of HfTe₃(001), with [011] along [100], in 69.6 Å² and 108 atoms; the film is strained by +0.2% and +0.1% in the plane and +0.1% along its normal", "values": {"work_of_separation_J_per_m2": 1.54, "shortest_distance_across_A": 2.74, "contact_potential_eV": -0.45}, "standard_errors": {}, "definitions": {"work_of_separation_J_per_m2": "The energy to part the interface into two relaxed slabs, with the film still strained.", "shortest_distance_across_A": "The shortest distance between an atom of the substrate and one of the film.", "contact_potential_eV": "The film's work function less the substrate's, on the bare faces that join."}, "search": ["the learned potential PET-MAD, with D3's dispersion, relaxed 32 placings of 2 pairs of endings, and has a work of separation of 1.74 J/m² for this one", "HfTe₃ ends, before relaxing and in one cell of its face, in Te₂, Hf at 1.7 Å, Te at 2.8 Å", "Ti₃AlC ends, before relaxing and in one cell of its face, in Ti₂C, TiAl at 2.1 Å"], "other_endings": ["in the same DFT with Ti₃AlC ending in TiAl, Ti₂C at 2.1 Å, which ranks 0.18 J/m² behind: contact potential −1.10 eV and work of separation 1.35 J/m², with a bare work function of 3.77 eV for Ti₃AlC and Ti–Te nearest across (its joined cell's furthest atom, of Al, moved 0.29 Å)"], "bonding": "shortest distance across 2.74 Å (Ti–Te, the film's atom first); contacts within 1.17 times their covalent radii and 0.7 Å of both atoms' shortest: Ti–Te 23.0 per nm² at 2.74–3.00 Å", "structure": {"cell_A": [[0.0, 5.902, 0.0], [-11.791, 0.0, 0.0], [0.0, 0.0, 43.2]], "symbols": "Te Te Hf Te Te Hf Te Te Te Te Hf Te Te Hf Te Te Te Te Hf Te Te Hf Te Te Te Te Hf Te Te Hf Te Te Te Te Hf Te Te Hf Te Te Te Te Hf Te Te Hf Te Te Ti Al Ti Ti C Ti Al Ti Ti C Ti Al Ti Ti C Ti Al Ti Ti C Ti Al Ti Ti C Ti Al Ti Ti C Ti Al Ti Ti C Ti Al Ti Ti C Ti Al Ti Ti C Ti Al Ti Ti C Ti Al Ti Ti C Ti Al Ti Ti C", "substrate_atoms": 48, "positions_from_the_learned_potential_A": [[-6.87, 0.89, 6.71], [-6.88, 3.73, 6.74], [-4.91, 2.3, 8.39], [-4.91, 5.26, 9.55], [-6.88, 2.3, 10.58], [-6.88, 5.26, 11.73], [-4.91, 3.84, 13.37], [-4.91, 0.75, 13.43], [-6.88, 2.32, 16.77], [-6.88, 5.14, 16.82], [-4.91, 3.72, 18.46], [-4.92, 0.78, 19.42], [-6.89, 3.69, 20.62], [-6.74, 0.77, 21.56], [-4.79, 5.22, 23.36], [-5.03, 2.23, 23.36], [-2.94, 0.89, 6.71], [-2.95, 3.73, 6.74], [-0.98, 2.3, 8.39], [-0.98, 5.26, 9.55], [-2.95, 2.3, 10.58], [-2.95, 5.26, 11.73], [-0.98, 3.84, 13.37], [-0.98, 0.75, 13.43], [-2.95, 2.32, 16.77], [-2.95, 5.14, 16.82], [-0.98, 3.72, 18.46], [-0.9, 0.75, 19.72], [-2.94, 3.75, 20.62], [-3.09, 0.79, 21.56], [-0.17, 5.14, 24.37], [-1.5, 2.08, 23.44], [-10.8, 0.89, 6.71], [-10.81, 3.73, 6.74], [-8.84, 2.3, 8.39], [-8.84, 5.26, 9.55], [-10.81, 2.3, 10.58], [-10.81, 5.26, 11.73], [-8.84, 3.84, 13.37], [-8.84, 0.75, 13.43], [-10.81, 2.32, 16.77], [-10.81, 5.14, 16.82], [-8.84, 3.72, 18.46], [-8.93, 0.79, 19.72], [-10.81, 3.72, 20.82], [-10.81, 0.76, 22.04], [-8.32, 5.34, 23.43], [-9.65, 2.28, 24.37], [-9.32, 5.18, 36.49], [-9.32, 2.23, 36.41], [-7.85, 3.7, 34.47], [-10.8, 3.7, 34.47], [-9.33, 5.18, 34.48], [-9.32, 5.18, 32.41], [-9.32, 2.23, 32.4], [-7.84, 3.7, 30.37], [-10.81, 3.71, 30.33], [-9.31, 5.18, 30.36], [-9.17, 5.18, 28.36], [-9.29, 2.24, 28.31], [-7.87, 3.77, 25.94], [-10.81, 3.71, 26.4], [-9.33, 5.18, 26.33], [-3.43, 5.18, 36.49], [-3.43, 2.23, 36.41], [-1.95, 3.7, 34.47], [-4.9, 3.7, 34.47], [-3.43, 5.18, 34.48], [-3.43, 5.18, 32.41], [-3.43, 2.23, 32.4], [-1.98, 3.7, 30.37], [-4.91, 3.71, 30.34], [-3.45, 5.18, 30.3], [-3.46, 5.15, 28.22], [-3.47, 2.22, 28.12], [-1.96, 3.63, 25.93], [-4.92, 3.72, 25.91], [-3.37, 5.17, 26.12], [-0.48, 2.23, 36.49], [-0.48, 5.18, 36.41], [-10.8, 0.75, 34.47], [-1.96, 0.75, 34.47], [-0.48, 2.23, 34.48], [-0.48, 2.23, 32.41], [-0.48, 5.18, 32.4], [-10.79, 0.76, 30.33], [-1.97, 0.73, 30.37], [-0.49, 2.23, 30.37], [-0.63, 2.23, 28.36], [-0.52, 5.18, 28.32], [-10.8, 0.76, 26.43], [-1.89, 0.72, 26.02], [-0.48, 2.23, 26.33], [-6.38, 2.23, 36.49], [-6.37, 5.18, 36.41], [-4.9, 0.75, 34.47], [-7.85, 0.75, 34.47], [-6.38, 2.23, 34.48], [-6.37, 2.23, 32.41], [-6.38, 5.18, 32.4], [-4.9, 0.76, 30.34], [-7.82, 0.75, 30.37], [-6.36, 2.23, 30.3], [-6.35, 2.25, 28.22], [-6.33, 5.19, 28.12], [-4.9, 0.77, 25.93], [-7.91, 0.77, 26.0], [-6.45, 2.24, 26.11]], "relaxed_positions_A": [[-6.87, 0.89, 6.71], [-6.88, 3.73, 6.74], [-4.91, 2.3, 8.39], [-4.91, 5.26, 9.55], [-6.88, 2.3, 10.58], [-6.88, 5.26, 11.73], [-4.91, 3.84, 13.37], [-4.91, 0.75, 13.43], [-6.88, 2.32, 16.77], [-6.88, 5.14, 16.82], [-4.91, 3.72, 18.46], [-4.91, 0.77, 19.43], [-6.89, 3.7, 20.61], [-6.75, 0.81, 21.56], [-4.79, 5.21, 23.36], [-5.03, 2.23, 23.36], [-2.94, 0.89, 6.71], [-2.95, 3.73, 6.74], [-0.98, 2.3, 8.39], [-0.98, 5.26, 9.55], [-2.95, 2.3, 10.58], [-2.95, 5.26, 11.73], [-0.98, 3.84, 13.37], [-0.98, 0.75, 13.43], [-2.95, 2.32, 16.77], [-2.95, 5.14, 16.82], [-0.98, 3.72, 18.46], [-0.9, 0.74, 19.71], [-2.94, 3.73, 20.61], [-3.08, 0.72, 21.55], [-0.22, 5.12, 24.28], [-1.54, 2.07, 23.43], [-10.8, 0.89, 6.71], [-10.81, 3.73, 6.74], [-8.84, 2.3, 8.39], [-8.84, 5.26, 9.55], [-10.81, 2.3, 10.58], [-10.81, 5.26, 11.73], [-8.84, 3.84, 13.37], [-8.84, 0.75, 13.43], [-10.81, 2.32, 16.77], [-10.81, 5.14, 16.82], [-8.84, 3.72, 18.46], [-8.92, 0.79, 19.71], [-10.81, 3.71, 20.77], [-10.81, 0.76, 22.03], [-8.28, 5.34, 23.42], [-9.59, 2.29, 24.29], [-9.33, 5.18, 36.52], [-9.33, 2.23, 36.44], [-7.85, 3.71, 34.5], [-10.8, 3.7, 34.5], [-9.33, 5.18, 34.51], [-9.33, 5.18, 32.44], [-9.33, 2.23, 32.43], [-7.83, 3.71, 30.39], [-10.8, 3.71, 30.35], [-9.32, 5.18, 30.39], [-9.24, 5.18, 28.35], [-9.29, 2.23, 28.31], [-7.86, 3.76, 25.93], [-10.81, 3.71, 26.3], [-9.34, 5.19, 26.34], [-3.43, 5.18, 36.52], [-3.43, 2.23, 36.44], [-1.96, 3.71, 34.5], [-4.91, 3.7, 34.5], [-3.43, 5.18, 34.51], [-3.43, 5.18, 32.44], [-3.43, 2.23, 32.43], [-1.99, 3.69, 30.39], [-4.91, 3.71, 30.37], [-3.44, 5.18, 30.32], [-3.47, 5.16, 28.22], [-3.45, 2.22, 28.18], [-1.97, 3.63, 25.92], [-4.92, 3.72, 25.9], [-3.38, 5.17, 26.16], [-0.48, 2.23, 36.52], [-0.48, 5.18, 36.44], [-10.8, 0.76, 34.5], [-1.96, 0.75, 34.5], [-0.49, 2.23, 34.51], [-0.48, 2.23, 32.44], [-0.49, 5.18, 32.43], [-10.8, 0.76, 30.35], [-1.98, 0.75, 30.38], [-0.49, 2.23, 30.39], [-0.57, 2.23, 28.35], [-0.52, 5.18, 28.31], [-10.8, 0.76, 26.3], [-1.89, 0.72, 25.98], [-0.48, 2.22, 26.34], [-6.38, 2.23, 36.52], [-6.38, 5.18, 36.44], [-4.9, 0.76, 34.5], [-7.86, 0.75, 34.5], [-6.38, 2.23, 34.51], [-6.38, 2.23, 32.44], [-6.38, 5.18, 32.43], [-4.9, 0.76, 30.36], [-7.83, 0.75, 30.38], [-6.37, 2.23, 30.32], [-6.34, 2.25, 28.22], [-6.36, 5.19, 28.18], [-4.89, 0.77, 25.89], [-7.9, 0.77, 25.97], [-6.43, 2.24, 26.16]], "largest_force_eV_per_A": 0.031}, "run_times": ["structure search with the learned potential PET-MAD and D3 (108 atoms): 237 s on 16 vCPUs (AMD EPYC).", "r²SCAN+rVV10 relaxation of a slab in our DFT code, 5 runs (48 to 108 atoms): 43 to 536 s each on 16 vCPUs (AMD EPYC, Intel Xeon).", "r²SCAN+rVV10 single point of a slab in our DFT code, 5 runs (48 to 108 atoms): 27 to 296 s each on 16 vCPUs (AMD EPYC)."]}